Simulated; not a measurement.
{"formula": "Mn4SiO4(TeO3)Br2", "space_group": "P2_1/m", "property": "orbital make-up of the electronic states", "method": {"name": "r²SCAN+U+rVV10 (U = 1.7 eV on Mn), with Löwdin's projections of the states", "program": "our DFT code", "known_error": "In our tests on eleven compounds of Cr to Ni, VASP's U, which acts on other orbitals than our DFT code's, gave the d states 1 to 9 points more of the valence edge, in one made the lowest empty state another band's, and moved the d states' centre up by up to 0.4 eV and the anion's p down by up to 0.6 in the five where those were compared, while another choice of orbitals often changes a share by 10 to 60% of itself."}, "notes": ["Our DFT code projects the states on free atoms' orbitals, made orthogonal by Löwdin's method, and our own script averages over energy, so counts and shares are approximate.", "A shell's centre is the mean energy of the middle 80% of its filled states, over all its element's atoms, and its marks are the means around their 10% and 90% points. Its count includes its share of the bonds, so a formally empty shell has one too.", "What a shell has below the lowest energy that is counted, as in the 2s bands of N, O and F, is left out, so its count can be short.", "Energies are from the valence-band top, and states are counted down to −12 eV, or −17 for Te 5s. A shell may have gaps between its marks, so its centre is a mean and needn't be a level. Weight in a distant band can pull a mark far out, and the centre too.", "The U lowers the filled states of the shell that it acts on and raises the empty ones, so these figures depend on its size.", "The shares of the highest filled and the lowest empty state are means over any states that are degenerate with them. Those within 0.3 eV can differ, since a flatter band nearby can outweigh that state.", "The rest of the states lies in shells that aren't named, such as most elements' outer s, or in no orbital, as between the atoms. Most metals' empty p shells aren't projected on, so their neighbours' counts and shares take in part of that weight.", "These states are calculated without spin–orbit coupling, which would split Br 4p and Te 5p.", "The remaining notes are on the crystal's structure and ground state.", "In our tests on oxides of divalent Mn or Ni, the gap in r²SCAN with a U was mostly too narrow, by up to 1.8 eV.", "r²SCAN+U+rVV10 can choose the wrong magnetic order, or give one to a crystal that really has none."], "caution": "The crystal's structure or ground state is in some doubt; see the notes after the results.", "values": {"filled_shells": {"Mn 3d": {"electrons_per_atom": 5.2, "centre_eV": -2.5, "lower_mark_eV": -4.9, "upper_mark_eV": -0.6}, "Si 3p": {"electrons_per_atom": 0.9, "centre_eV": -5.31, "lower_mark_eV": -6.3, "upper_mark_eV": -2.4}, "O 2p": {"electrons_per_atom": 5.2, "centre_eV": -3.94, "lower_mark_eV": -6.5, "upper_mark_eV": -1.3}, "Te 5s": {"electrons_per_atom": 1.4, "centre_eV": -9.49, "lower_mark_eV": -10.8, "upper_mark_eV": -2.6}, "Te 5p": {"electrons_per_atom": 2.0, "centre_eV": -5.15, "lower_mark_eV": -6.5, "upper_mark_eV": -1.9}, "Br 4p": {"electrons_per_atom": 5.6, "centre_eV": -2.03, "lower_mark_eV": -4.1, "upper_mark_eV": -0.7}}, "shares_within_0.3_eV_of_the_valence_band_top_percent": {"Mn 3d": 48, "O 2p": 41, "Br 4p": 7, "Te 5p": 1, "the rest": 3}, "shares_within_0.3_eV_of_the_conduction_band_bottom_percent": {"Te 5p": 57, "O 2p": 20, "Mn 3d": 6, "Br 4p": 3, "the rest": 14}, "shares_of_the_highest_filled_state_percent": {"Mn 3d": 47, "O 2p": 46, "Br 4p": 4, "Te 5p": 1, "the rest": 2}, "shares_of_the_lowest_empty_state_percent": {"Te 5p": 57, "O 2p": 19, "Mn 3d": 6, "Br 4p": 4, "the rest": 13}}, "structure": {"cell": {"a": 5.546, "b": 6.452, "c": 12.788, "beta": 93.67}, "sites": [["Mn", "2e", 0.0407, 0.25, 0.3218], ["Mn", "2e", 0.1495, 0.25, 0.8338], ["Mn", "4f", 0.3565, 0.0047, 0.133], ["Si", "2e", 0.8448, 0.25, 0.061], ["O", "2e", 0.1206, 0.25, 0.1143], ["O", "2e", 0.4909, 0.25, 0.7642], ["O", "2e", 0.848, 0.25, 0.9323], ["O", "4f", 0.1048, 0.5475, 0.2726], ["O", "4f", 0.2934, 0.5363, 0.9091], ["Te", "2e", 0.7051, 0.25, 0.652], ["Br", "2e", 0.1545, 0.25, 0.5196], ["Br", "2e", 0.5764, 0.25, 0.3233]], "relaxed_in": "r²SCAN+U+rVV10 (U = 1.7 eV on Mn)", "starting_structure": "a measured one from the Crystallography Open Database"}, "ground_state": {"method": "r²SCAN+U+rVV10", "program": "our DFT code", "energy_above_hull_meV_per_atom": 0, "magnetic_order": "antiferromagnetic"}, "notes_on_the_results": {"notes": ["The remaining notes are on the crystal's structure and ground state.", "In its magnetic order, a distortion strains the crystal by up to 0.2% and shifts atoms by up to 0.02 Å, which is averaged out in the structure that is given."]}, "run_times": {"this_property": ["Our DFT code, r²SCAN+U+rVV10 single point with density of states (60 atoms, 36 k-points, 225-point k-mesh for the density of states, spin-polarised): 12 min on 16 vCPUs (AMD EPYC)."]}}